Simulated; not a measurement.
{"formula": "Mg3(BO3)F3", "space_group": "P6_3/m", "property": "effective masses", "method": {"name": "r²SCAN without spin–orbit coupling or phonons, as the bare bands' conductivity masses, averaged over each edge's carriers at 300 K", "program": "The DFT code and BoltzTraP2 26.3.1", "known_error": "We have no test on bands as narrow as its holes', whose masses depend strongly on the functional, and whose real carriers often hop as small polarons, while in our tests the electrons' masses of 12 semiconductors were 8% off HSE06's."}, "notes": ["A carrier's mass is the harmonic mean over directions.", "The distance to the next band is the least at one k-point, among the states within 0.1 eV of the edge.", "A density-of-states mass gives the effective density of states at 300 K, and can lie under the conductivity mass where a band isn't parabolic.", "Coordinates of k are in the reciprocal axes of the conventional cell.", "The remaining notes are on the crystal's structure and ground state.", "The gap in r²SCAN is typically 20 to 30% too narrow, by our tests."], "structure": {"cell": {"a": 8.806, "c": 3.088}, "sites": [["Mg", "6h", 0.367, 0.0299, 0.25], ["B", "2c", "1/3", "2/3", 0.25], ["O", "6h", 0.1545, 0.6042, 0.25], ["F", "6h", 0.3, 0.2101, 0.25]], "relaxed_in": "r²SCAN", "starting_structure": "a calculated one from the Materials Project"}, "values": {"electron_mass_mₑ": 0.52, "electron_masses_by_direction_mₑ": {"in the ab plane": 0.59, "along c": 0.42}, "electron_density_of_states_mass_mₑ": 0.52, "effective_density_of_conduction_states_at_300_K_per_cm3": 9.3e+18, "conduction_bottom_at": "Γ", "distance_to_the_next_conduction_band_eV": 1.75, "hole_mass_mₑ": 47, "hole_masses_by_direction_mₑ": {"in the ab plane": 46, "along c": 49}, "hole_density_of_states_mass_mₑ": 37, "effective_density_of_valence_states_at_300_K_per_cm3": 5.6e+21, "valence_top_at": "near k = (0, 0, 0.26)", "distance_to_the_next_valence_band_eV": 0.0}, "ground_state": {"method": "r²SCAN", "program": "dft", "energy_above_hull_meV_per_atom": 0, "magnetic_order": "none"}, "run_times": {"this_property": ["r²SCAN single point with band energies, 2 runs (20 atoms, 72 k-points): 9 s (bands at 1 k-point) and 14 s (bands at 35 k-points) on 4 vCPUs (AMD EPYC).", "r²SCAN single point with band energies, 4 runs (20 atoms, 72 k-points): from 7 s (bands at 59 k-points) to 12 s (bands at 320 k-points) on 16 vCPUs (AMD EPYC), summing to 37 s.", "BoltzTraP2, band interpolation and Boltzmann transport (20 atoms, 6 bands, 189 irreducible k-points): 4 s on 4 vCPUs (AMD EPYC).", "Together these used 12 vCPU-minutes."]}}